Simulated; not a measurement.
{"formula": "Cs3BiF7", "space_group": "Cm", "property": "electric field gradients and quadrupole couplings", "method": {"name": "r²SCAN", "program": "dft", "known_error": "In our tests on 74 crystals, none a known magnet or with a U, 83 quadrupole couplings lay typically 10% from the measured ones, but small ones can be far off, and in four salts with nearly degenerate d orbitals Fe's Mössbauer splittings were mostly 1.6 to 3 times too large."}, "notes": ["The gradients are for atoms at rest. Vzz is the tensor's principal value of largest size. A coupling is the size of eQVzz/h, for the isotope's tabulated quadrupole moment Q (Stone, IAEA, INDC(NDS)-0833, 2021, and for Bi arXiv:2503.19488). A site's number counts its element's sites in the structure's order. The gradients are calculated with harder PAW data than usual, which can change the gradients at elements other than Bi by about a tenth.", "Spin–orbit coupling is left out, which can move the gradients at and beside Bi. In our tests it moved some heavy elements' by next to nothing, and Bi's in Bi₂Se₃ by over half.", "The gradients are those of the magnetic state, whose order, uneven filling of the orbitals or slight distortion can give a site a gradient or an asymmetry that the structure's symmetry forbids. Where it makes a site's atoms differ, the largest is given. An NQR line leaves out the hyperfine field of that order, which would split it.", "The remaining notes are on the crystal's structure and ground state.", "r²SCAN can choose the wrong magnetic order, or give one to a crystal that really has none."], "caution": "The crystal's structure or ground state is in some doubt; see the notes after the results.", "values": {"sites": {"Cs1": {"Vzz_1e21_V_per_m2": -4.98, "asymmetry": 0.77, "isotope": "133Cs", "quadrupole_coupling_size_MHz": 0.413, "highest_NQR_line_MHz": 0.083}, "Cs2": {"Vzz_1e21_V_per_m2": -9.35, "asymmetry": 0.33, "isotope": "133Cs", "quadrupole_coupling_size_MHz": 0.775, "highest_NQR_line_MHz": 0.164}, "Bi": {"Vzz_1e21_V_per_m2": 8.46, "asymmetry": 0.31, "Vzz_axis": "along a (towards a neighbouring F)", "isotope": "209Bi", "quadrupole_coupling_size_MHz": 86.3, "highest_NQR_line_MHz": 14.3}, "F1": {"Vzz_1e21_V_per_m2": 9.8, "asymmetry": 0.14}, "F2": {"Vzz_1e21_V_per_m2": 9.99, "asymmetry": 0.06}, "F3": {"Vzz_1e21_V_per_m2": 9.56, "asymmetry": 0.42}, "F4": {"Vzz_1e21_V_per_m2": 10.6, "asymmetry": 0.36}, "F5": {"Vzz_1e21_V_per_m2": 11.0, "asymmetry": 0.26}}}, "structure": {"cell": {"a": 9.864, "b": 9.193, "c": 7.371, "beta": 130.12}, "sites": [["Cs", "2a", 0, 0, 0], ["Cs", "4b", 0.0119, 0.2637, 0.5594], ["Bi", "2a", 0.5486, 0, 0.1063], ["F", "2a", 0.3721, 0, 0.1883], ["F", "2a", 0.7052, 0, 0.9945], ["F", "2a", 0.8128, 0, 0.4815], ["F", "4b", 0.112, 0.2754, 0.2493], ["F", "4b", 0.3715, 0.1457, 0.8062]], "relaxed_in": "r²SCAN", "starting_structure": "a calculated one from the Alexandria database"}, "ground_state": {"method": "r²SCAN", "program": "dft", "energy_above_hull_meV_per_atom": 42, "magnetic_order": "ferromagnetic", "kind_of_order_is_decided_in_this_method": false}, "notes_on_the_results": {"notes": ["By Löwdin's projections, Bi's p orbital along the axis of Vzz holds 0.43 electrons, and the two across it 0.45 each on average. These counts move charge from anions to cations, so they compare only between sites with like neighbours, and to about 0.03 electron. In our tests an imbalance of under 0.2 electron followed the gradient poorly.", "The remaining notes are on the crystal's structure and ground state.", "The magnetic order is undecided, since a rougher run with opposed spins, which are slight within the atomic spheres, ended near or below parallel spins and wasn't followed up.", "In r²SCAN, a gap as narrow as this crystal's is often half the real one, or less.", "By the formula's charges, its Bi has a partly filled s shell, so in the real crystal those ions may split into two valences, and have no moments. In our tests the lowest forms of BaBiO₃, SrBiO₃ and BiO₂ had two Bi sites and no moments."]}, "run_times": {"this_property": ["r²SCAN single point with electric field gradients (11 atoms, 150 k-points, spin-polarised, 800 eV cutoff): 1.7 min on 16 vCPUs (Intel Xeon).", "r²SCAN single point (11 atoms, 150 k-points, spin-polarised): 18 s on 16 vCPUs (AMD EPYC).", "Together these used 31 vCPU-minutes."]}}